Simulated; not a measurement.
{"formula": "Ho5Co4Si14", "space_group": "P2_1/c", "property": "Bader charges", "method": {"name": "r²SCAN, with Bader's analysis of the density", "program": "our DFT code", "known_error": "In our tests on ten compounds of lanthanides with 4f in the core, our DFT code's charge on the lanthanide was 0.03 to 0.08 e higher than VASP's, and no other element's differed by more."}, "notes": ["Sites are numbered by element in the order of the structure's list, and are given only where an element's atoms differ by 0.05 e or more.", "A Bader charge is not an oxidation state: in a salt it's usually smaller, and in an alloy it also counts how the atoms share the space.", "Our own script averages the atoms' charges, and gives any maximum of the density on a bond between two like atoms of a non-metal or metalloid to those atoms.", "Electrons between the atoms, as in an electride, count as an atom's unless the density has a maximum there.", "The remaining notes are on the crystal's structure and ground state.", "Ho is calculated as trivalent, with its 4f electrons held in the core, so their moment and levels are left out. Its PAW file is pslibrary's, regenerated with an added f projector that was set by agreement with VASP.", "r²SCAN can give a metal moments that are too large, or that the real one lacks, and can choose the wrong order."], "caution": "The crystal's structure or ground state is in some doubt; see the notes after the results.", "values": {"mean_charges_e": {"Ho": 1.54, "Co": -0.65, "Si": -0.36}, "charges_of_unlike_sites_e": {"Co1": -0.48, "Co2": -0.82, "Si1": 0.03, "Si2": -0.2, "Si3": -0.18, "Si4": -0.2, "Si5": -0.2, "Si6": -0.8, "Si7": -0.99}, "mean_basin_volumes_Å3": {"Ho": 15.0, "Co": 13.3, "Si": 17.0}}, "structure": {"cell": {"a": 12.371, "b": 7.775, "c": 7.703, "beta": 98.71}, "sites": [["Ho", "2a", 0, 0, 0], ["Ho", "4e", 0.3631, 0.2475, 0.3419], ["Ho", "4e", 0.3634, 0.749, 0.3389], ["Co", "4e", 0.0003, 0.6277, 0.8713], ["Co", "4e", 0.2478, 0.5001, 0.5599], ["Si", "4e", 0, 0.1636, 0.3367], ["Si", "4e", 0.1759, 0.7258, 0.0371], ["Si", "4e", 0.1761, 0.0059, 0.7681], ["Si", "4e", 0.1758, 0.2259, 0.5494], ["Si", "4e", 0.1764, 0.5061, 0.8175], ["Si", "4e", 0.4385, 0.0003, 0.1076], ["Si", "4e", 0.4449, 0.0004, 0.6144]], "relaxed_in": "r²SCAN", "starting_structure": "a measured one from the Crystallography Open Database"}, "ground_state": {"method": "r²SCAN", "program": "our DFT code", "energy_above_hull_meV_per_atom": 0, "magnetic_order_without_4f_moments": "ferromagnetic", "kind_of_order_is_decided_in_this_method": false}, "notes_on_the_results": {"notes": ["The remaining notes are on the crystal's structure and ground state.", "The magnetic order is undecided, since the lowest states are too close to rank with confidence."]}, "run_times": {"this_property": ["Our DFT code, r²SCAN single point with Bader charges (46 atoms, 140 k-points, spin-polarised): 4.3 min on 16 vCPUs (AMD EPYC)."]}}